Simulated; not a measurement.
{"formula": "LaScAs", "space_group": "P4/nmm", "property": "relaxed structure and formation energy", "method": {"name": "r²SCAN+rVV10", "program": "dft", "known_error": "On compounds with a large volume per atom in our tests, it missed measured formation enthalpies by 0.06 eV per atom and volumes by 1.7% on average. Its competing phases and elements may have used any of our builds. Put on one zero, their energies agreed within 0.13 meV per atom in nine of ten, but about one magnetic run in fifty ended in another state."}, "notes": ["A learned potential took the relaxation's first steps, and DFT finished it. No distortion of lower symmetry was looked for, except any that an order of spins or orbitals brings, so the crystal may be unstable against one.", "The hull is built from a list of measured and predicted phases of these elements, in the same method. Most of those were relaxed by a learned potential and then loosely by DFT, which in a few left the potential's cell as it was.", "In our tests the cohesive energies of 22 transition metals missed by 0.4 eV per atom on average, and a compound carries its elements' errors in proportion.", "The states at the Fermi level are averaged over about 0.1 eV.", "r²SCAN+rVV10 can give a metal moments that are too large, or that the real one lacks, and can choose the wrong order."], "caution": "Some of these results are doubtful; see the notes after them.", "structure": {"origin_choice": 2, "cell": {"a": 4.216, "c": 8.372}, "sites": [["La", "2c", 0.25, 0.25, 0.354], ["Sc", "2a", 0.75, 0.25, 0], ["As", "2c", 0.25, 0.25, 0.7671]], "relaxed_in": "r²SCAN+rVV10", "before_relaxation": {"source": "a calculated one from the Alexandria database", "space_group": "P4/nmm", "origin_choice": 2, "cell": {"a": 4.245, "c": 8.347}, "sites": [["La", "2c", 0.25, 0.25, 0.3519], ["Sc", "2a", 0.75, 0.25, 0], ["As", "2c", 0.25, 0.25, 0.7629]]}}, "values": {"formation_energy_eV_per_atom": -1.19, "energy_above_hull_meV_per_atom": 33, "cohesive_energy_eV_per_atom": 5.03, "band_gap_eV": 0.0, "states_at_fermi_level_per_eV_per_atom": 0.45, "unenhanced_sommerfeld_coefficient_mJ_per_K2_per_mol_of_atoms": 1.05, "density_g_per_cm3": 5.78, "volume_Å3_per_atom": 24.8, "magnetic_order": "ferromagnetic", "kind_of_order_is_decided_in_this_method": false, "net_moment_μB_per_formula_unit": 0.95, "dimensions_of_bonding": 3, "is_polar": false, "nearest_neighbours_Å": {"Sc–As": 2.87, "La–As": 3.15}, "neighbours": {"La": "5 As (4 at 3.15 and 1 at 3.46 Å), 4 Sc at 3.64 Å and 4 La at 3.86 Å", "Sc": "4 As at 2.87 Å, 4 Sc at 2.98 Å and 4 La at 3.64 Å [ScAs₄ tetrahedron, angles 94 to 117°]", "As": "4 Sc at 2.87 Å and 5 La (4 at 3.15 and 1 at 3.46 Å)"}, "lowest_mixture_of_other_formulas": [{"formula": "LaAs", "space_group": "Fm-3m", "share_of_atoms": 0.667, "formation_energy_eV_per_atom": -1.834, "structure_is_from": "the Materials Project"}, {"formula": "Sc", "share_of_atoms": 0.333}], "energy_above_that_mixture_meV_per_atom": 33}, "notes_on_the_results": {"notes": ["Through its 5 As, La shares edges with 8 La and 4 Sc, and corners with 4 La (La–As–La 142°) and 12 Sc. Through its 4 As, Sc shares edges with 4 La and 4 Sc, and corners with 12 La and 4 Sc (Sc–As–Sc 94°).", "The formation energy is relative to double hcp La, hcp Sc (ferromagnetic in r²SCAN+rVV10, unlike the real metal; the moments lower that metal by about 40 meV per Sc atom) and grey As.", "Another structure of this formula, one built by analogy with a form of LaScSb, in space group I4/mmm, lies 4 meV per atom below the crystal, which counts as a tie, and has nearly the same volume.", "The magnetic order is undecided, since a rougher run with opposed spins, which are slight within the atomic spheres, ended near or below parallel spins and wasn't followed up."]}, "run_times": {"relaxation_and_ground_state": ["The learned potential PET-MAD, first guess at the structure, which DFT may not use (6 atoms): 12 s on 4 vCPUs (Intel Xeon).", "r²SCAN+rVV10 single point, 12 runs (6 atoms): from 8 s (294 k-points, light settings) to 32 s (294 k-points, spin-polarised, light settings) on 4 vCPUs (AMD EPYC), summing to 3.5 min.", "r²SCAN+rVV10 single point, 8 runs (12 atoms, spin-polarised, light settings): from 8 s (196 k-points) to 33 s (192 k-points) on 16 vCPUs (AMD EPYC), summing to 2.2 min.", "r²SCAN+rVV10 relaxation, 7 runs (spin-polarised): from 15 s (6 atoms, 294 k-points, 6 steps) to 39 s (12 atoms, 288 k-points, 2 steps) on 16 vCPUs (AMD EPYC), summing to 3.5 min.", "r²SCAN+rVV10 single point with band energies (6 atoms, 576 k-points, bands at 158 k-points, spin-polarised): 11 s on 16 vCPUs (AMD EPYC).", "Together these used 1.8 vCPU-hours."]}}